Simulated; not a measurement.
{"formula": "Y2CoO5", "space_group": "Pnma", "property": "band gap", "method": {"name": "HSE06, without phonons or spin–orbit coupling", "program": "dft", "known_error": "In our tests on 44 magnetic insulators of 3d metals, HSE06 missed the measured gap, mostly an edge of absorption, by 0.7 eV on average, and was usually too wide."}, "notes": ["HSE06 can hold up moments and open a false gap in a compound that is really a metal, as many with one d electron or a mixed valence are.", "The remaining notes are on the crystal's structure and ground state.", "r²SCAN+U can choose the wrong magnetic order, or give one to a crystal that really has none."], "caution": "The crystal's structure or ground state is in some doubt; see the notes after the results.", "values": {"band_gap_eV": 0.43, "gap_type": "direct", "valence_top_at": "Γ", "conduction_bottom_at": "Γ", "least_direct_gap_eV": 0.43, "sizes_of_the_largest_moments_within_atomic_spheres_μB": {"Co": 2.31, "O": 0.38}}, "structure": {"cell": {"a": 10.245, "b": 3.681, "c": 11.114}, "sites": [["Y", "4c", 0.1056, 0.25, 0.2218], ["Y", "4c", 0.1371, 0.25, 0.557], ["Co", "4c", 0.182, 0.25, 0.8787], ["O", "4c", 0.0158, 0.25, 0.8363], ["O", "4c", 0.2207, 0.25, 0.0395], ["O", "4c", 0.2617, 0.25, 0.381], ["O", "4c", 0.2623, 0.25, 0.7286], ["O", "4c", 0.4903, 0.25, 0.1034]], "relaxed_in": "r²SCAN+U (U = 2.3 eV on Co)", "starting_structure": "a calculated one from the Alexandria database"}, "ground_state": {"method": "r²SCAN+U", "program": "dft", "energy_above_hull_meV_per_atom": 87, "band_gap_eV": 0.0, "magnetic_order": "ferromagnetic"}, "notes_on_the_results": {"notes": ["Both edges belong to the majority spin.", "The remaining notes are on the crystal's structure and ground state.", "The crystal comes out as a metal with its U, which suits insulators: a U favours moments, and an order of charges or orbitals that would open a gap can be missed."]}, "run_times": {"this_property": ["HSE06 single point with band energies, 3 runs (32 atoms, 48 k-points, spin-polarised): from 2.0 min to 5.7 min (both of those: bands at 7 k-points) on 32 vCPUs, summing to 10 min.", "PBEsol+U single point, 2 runs (32 atoms, 6 k-points, spin-polarised): 16 to 17 s each on 4 vCPUs (AMD EPYC).", "PBEsol+U search for the lowest filling of the orbitals (32 atoms, 6 k-points, spin-polarised, light settings): 3.7 min on 4 vCPUs (AMD EPYC).", "Together these used 5.7 vCPU-hours."]}}